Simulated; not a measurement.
{"formula": "Zr5Mn", "space_group": "P4/mmm", "property": "magnetic ground state among collinear orders", "method": {"name": "r²SCAN", "program": "dft", "known_error": "On metals of V to Ni other than oxides and halides in our tests, it told rightly whether a magnet has a net moment or is an antiferromagnet in 82 of 96, made strong magnets' net moments 14% too large on average, and gave moments to 13 of 22 that have no magnetic order. Its competing phases and elements may have used any of our builds. Put on one zero, their energies agreed within 0.13 meV per atom in nine of ten, but about one magnetic run in fifty ended in another state."}, "notes": ["The moments are spins alone, and a site's is that within a sphere whose radius is about 0.4 of its atom's shortest bond.", "A label such as Zr2 counts that element's sites, in the structure's order.", "Moments that are too large can reverse the polarisation's sign, as they do in iron.", "In our tests r²SCAN made most magnetic metals' net moments too large, a few by over half. A weak moment can be several times too large, and even a large one may not be real."], "caution": "Some of these results are doubtful; see the notes after them.", "structure": {"cell": {"a": 3.177, "c": 13.021}, "sites": [["Zr", "1a", 0, 0, 0], ["Zr", "2g", 0, 0, 0.3531], ["Zr", "2h", 0.5, 0.5, 0.1765], ["Mn", "1d", 0.5, 0.5, 0.5]], "relaxed_in": "r²SCAN", "starting_structure": "a calculated one from the Alexandria database"}, "values": {"magnetic_order": "ferromagnetic", "kind_of_order_is_decided_in_this_method": false, "net_moment_μB_per_formula_unit": 3.34, "magnetisation_T": 0.3, "site_moments_μB": {"Zr2": -0.26, "Zr3": 0.12, "Mn": 3.76}, "spin_polarisation_at_fermi_level_percent": -24, "list_of_orders": [{"order": "parallel spins", "energy_meV_per_magnetic_atom": 0}, {"order": "spins opposed in none of the Mn–Mn pairs at 3.18 Å, none at 4.49 Å and all at 13.02 Å", "energy_meV_per_magnetic_atom": 1.5}, {"order": "spins opposed in 1/4 of the Mn–Mn pairs at 3.18 Å, half at 4.49 Å and none at 13.02 Å", "energy_meV_per_magnetic_atom": 129}, {"order": "spins opposed in half of the Mn–Mn pairs at 3.18 Å, all at 4.49 Å and none at 13.02 Å", "energy_meV_per_magnetic_atom": 188}, {"order": "spins opposed in all of the Mn–Mn pairs at 3.18 Å, none at 4.49 Å and none at 13.02 Å", "energy_meV_per_magnetic_atom": 265}]}, "ground_state": {"method": "r²SCAN", "program": "dft", "energy_above_hull_meV_per_atom": 76}, "notes_on_the_results": {"notes": ["By their coarse meshes of k-points, the list's energies can be several meV off.", "The polarisation is averaged over about 0.1 eV, and is negative since it favours the minority spin.", "The magnetic order is undecided, since the lowest states are too close to rank with confidence. One of them has opposed spins and no net moment, and the values are for another. The opposed moments on Zr are too small to count in the order's name, and over 0.5 μB they would make it ferrimagnetic.", "This is the lowest state found from 12 collinear starts. The list's distances and energies, per Mn, are from rougher runs with fewer k-points, on the structure relaxed from parallel spins. With the full k-points, and relaxed only where that promised a gain, the best other state lies 1.6 meV per Mn higher. The list leaves out further states, from +189 up."]}}